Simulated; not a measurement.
{"formula": "Ca2NBr", "space_group": "R-3m", "property": "Seebeck coefficient against doping and temperature", "of": {"carriers": "electrons"}, "method": {"name": "Boltzmann equation at a constant relaxation time, on HSE06's bands with spin–orbit coupling, as our own script fitted them to its levels and r²SCAN's", "program": "The DFT code and BoltzTraP2 26.3.1", "known_error": "In our only tests with gaps over 1 eV in r²SCAN, on three oxides and TiCoSb, whose gaps reach 2.2 eV, it fell short of all 14 measured coefficients, typically by a third."}, "notes": ["BoltzTraP2 interpolated the bands from 192 k-points that symmetry leaves distinct, and misses further points near the edges by about 1 meV.", "Each mass is that of one parabolic band with as many electrons and the same conductivity or Seebeck coefficient.", "The values without an axis are for grains of all orientations side by side.", "While one sign of carrier conducts, the coefficient depends on how the relaxation time changes with energy, and not on its length. The second set of values has scattering in proportion to the density of states, which in doped crystals missed measurements by more, nearly always falling short, and sometimes had the wrong sign.", "The highest power factor is sought among the dopings of 10¹⁷ to 10²¹ per cm³ that give the coefficient the carriers' own sign, and leave the Fermi level within 0.5 eV of the gap.", "Doping only moves the Fermi level in the static crystal's bands, which is crude at 10²¹ per cm³. Phonon drag and polarons are left out, and whether the crystal can be so doped or so heated isn't calculated.", "The remaining notes are on the crystal's structure and ground state.", "The gap in r²SCAN is typically 20 to 30% too narrow, by our tests."], "values": {"net_doping_per_cm3": [1e+18, 1e+19, 1e+20, 1e+21], "seebeck_coefficient_microvolt_per_K": {"300 K": [-531, -334, -152, -42], "600 K": [-622, -424, -232, -82], "900 K": [-677, -479, -284, -116]}, "seebeck_coefficient_with_scattering_by_density_of_states_microvolt_per_K": {"300 K": [-480, -286, -114, -21], "600 K": [-571, -374, -185, -45], "900 K": [-622, -424, -231, -69]}, "seebeck_coefficient_by_axis_microvolt_per_K": {"a": {"300 K": [-531, -334, -152, -42], "600 K": [-622, -424, -232, -82], "900 K": [-676, -478, -284, -116]}, "c": {"300 K": [-531, -334, -152, -43], "600 K": [-622, -424, -232, -83], "900 K": [-677, -479, -284, -116]}}, "conductivity_over_relaxation_time_1e18_per_ohm_m_s": {"300 K": [0.05, 0.5, 4.9, 44], "600 K": [0.048, 0.48, 4.8, 44], "900 K": [0.046, 0.46, 4.6, 42]}, "conductivity_over_relaxation_time_by_axis_1e18_per_ohm_m_s": {"a": {"300 K": [0.051, 0.51, 5.0, 45], "600 K": [0.049, 0.49, 4.8, 44], "900 K": [0.047, 0.47, 4.7, 43]}, "c": {"300 K": [0.048, 0.48, 4.8, 43], "600 K": [0.047, 0.47, 4.6, 43], "900 K": [0.045, 0.45, 4.4, 41]}}, "fermi_level_above_the_conduction_band_bottom_eV": {"300 K": [-0.1, -0.03, 0.05, 0.25], "600 K": [-0.25, -0.12, 0.01, 0.24], "900 K": [-0.42, -0.24, -0.05, 0.23]}, "conductivity_mass_in_electron_masses": {"300 K": [0.56, 0.56, 0.57, 0.63], "600 K": [0.58, 0.58, 0.59, 0.65], "900 K": [0.61, 0.61, 0.61, 0.66]}, "seebeck_mass_in_electron_masses": {"300 K": [1.3, 1.3, 1.3, 1.4], "600 K": [1.4, 1.4, 1.4, 1.4], "900 K": [1.4, 1.4, 1.4, 1.4]}, "highest_power_factor_over_relaxation_time_1e10_W_per_m_K2_s": {"300 K": 12, "600 K": 32, "900 K": 58}, "doping_at_that_power_factor_per_cm3": {"300 K": 1e+20, "600 K": 4e+20, "900 K": 7e+20}, "seebeck_coefficient_at_that_power_factor_microvolt_per_K": {"300 K": -136, "600 K": -132, "900 K": -135}, "gap_of_these_bands_eV": 3.54}, "structure": {"cell": {"a": 3.701, "c": 20.581}, "sites": [["Ca", "6c", 0, 0, 0.2744], ["N", "3a", 0, 0, 0], ["Br", "3b", 0, 0, 0.5]], "relaxed_in": "r²SCAN", "starting_structure": "a calculated one from the Materials Project"}, "ground_state": {"method": "r²SCAN", "program": "dft", "energy_above_hull_meV_per_atom": 0, "magnetic_order": "none"}, "notes_on_the_results": {"notes": ["The bands are r²SCAN's, corrected by a fit to HSE06's own levels at 58 k-points. Near the edges the fit misses a point that is left out of it by about 2 meV, on average.", "The bands have a gap of 3.54 eV, against a gap of 2.80 eV in r²SCAN with spin–orbit coupling.", "Within 0.3 eV of their bottom, the conduction bands have minima at the zone-boundary point k = (0, 0.5, 1) (3 valleys) and at Γ (one valley, 0.24 eV higher). Here k is in the reciprocal axes of the conventional cell. Valleys with a barrier of under 15 meV between them count as one."]}, "run_times": {"this_property": ["r²SCAN+SOC single point with band energies, 6 runs (4 atoms, 108 k-points): from 9 s (bands at 3 k-points) to 22 s (bands at 104 k-points) on 4 vCPUs (Intel Xeon), summing to 94 s.", "Gaussian-process model of a hybrid's correction to the bands, 3 runs: 2 s each on 4 vCPUs (AMD EPYC), summing to 6 s.", "HSE06+SOC single point with band energies, 2 runs (4 atoms, 64 k-points, light settings): 49 s (bands at 28 k-points) and 53 s (bands at 20 k-points) on 16 vCPUs (Intel Xeon).", "BoltzTraP2, band interpolation and Boltzmann transport (4 atoms, 4 bands, 192 irreducible k-points): 7 s on 4 vCPUs (AMD EPYC).", "BoltzTraP2, band interpolation and search for valleys (4 atoms, 4 bands, 192 irreducible k-points): 4 s on 4 vCPUs (AMD EPYC).", "Together these used 35 vCPU-minutes."]}}